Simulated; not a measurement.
{"fragment": "MoOCl4", "formula": "MoOCl4", "covered_by": "Cl*, 10 in the cell, or 7.4 a nm²", "face": "Mo₃Si(110)", "about": "Part of a network of reactions for the thermal atomic layer deposition of Mo3Si on itself. The slab was cut from the crystal at rev-vdW-DF2's lattice (a = 4.891 Å), and is 6.7 Å thick, with its lowest 44% of atoms held and Si outermost. In rev-vdW-DF2 it had the lowest surface energy of 15 endings of 5 low-index faces that aren't polar, each in its smallest cell, at chemical potentials midway between those of the film's equilibria with its two neighbouring solids. In rev-vdW-DF2's tests of this slab with Cl, CO and an adatom, a finer k-mesh than the energies' moved an energy of adsorption by up to 0.008 eV (0.5%), a wider cell (where the site was the same) by 0.005 eV (0.3%), and more held layers by 0.05 eV (3.1%), where the percentages are of those energies' mean size.", "method": "Plane-wave PAW DFT in our DFT code. rev-vdW-DF2 made the structures and vibrations, from starts that learned potentials proposed, and r²SCAN+rVV10, optB88-vdW and RPBE are single points on those structures. optB88-vdW is close kin to rev-vdW-DF2, so their agreement shows little. RPBE has no dispersion, so it binds large fragments too weakly, to the slab and to each other. A star marks what is adsorbed. Energies are electronic, with no zero-point energy unless they say so. PET-MAD ran with D3 dispersion. The slab is Mo48Si24, with its lowest 32 atoms held, in a cell of 1.35 nm² by 27.5 Å, with a dipole correction. Its k-mesh is 2×2 shifted for structures and 3×3 shifted for energies, which are extrapolated from a Gaussian smearing of 0.2 eV. Each energy had a search for lower electronic states. rev-vdW-DF2's also tested for a magnet, and the other methods have spin only where it found one. In a bond or a structure the slab's atoms are marked (s) and the layer's (l), and z is from the slab's highest atom under the layer alone. Atoms count as bonded within 1.22 times the sum of their covalent radii plus 0.1 Å, and hollows of different stacking aren't told apart. Wavenumbers are with the slab held still, so by the reduced mass the stretch of a bond to one of its atoms is too low, by up to about half where that atom is much the lighter. The layer is held still too, so the stretch of a heavy atom's bond to one of its light atoms can be several times too low. The layer's copies are spectators, and whatever the equation names is added to them. Every structure has that same count, which stay whole on the slab but are arranged anew, and its energy is taken against the layer alone, as its own search arranged it, which needn't be the lowest way. What is added can squeeze the spectators into the rest of a small cell, which can cost more than on a wide face at this coverage. Only a metal atom that is added, bare or in a complex, may bond to spectators, and not if one of its ligands is their like. Any other bond to one counts as another species, and so as another step. Whether such a layer would form, or last at a process's temperature, isn't tested here.", "the_layer_alone_in_rev-vdW-DF2": {"copies_by_their_bonds": {"Cl to 1 Mo and 1 Si": 6, "Cl to 1 Mo": 2, "Cl to 1 Si": 2}}, "known_errors": ["Against 9 binding energies of H, O and small molecules on Ru, Rh and Ir, derived from measurements, the mean absolute error was 0.33 eV (29% of the mean size) in rev-vdW-DF2, 0.49 (43%) in r²SCAN+rVV10, 0.33 (29%) in optB88-vdW and 0.29 (25%) in RPBE. In rev-vdW-DF2, all of them were too strong. RPBE's error is mostly that of NH₃ and two alkanes, which it binds too weakly or not at all. In rev-vdW-DF2, 7 differences between them of over 0.2 eV (0.61 on average) were 25% off, and 100% had the right sign. So rev-vdW-DF2 missed our pass mark (0.2 eV and 25%, with differences under 50% off and 85% right in sign). Trends between faces are barely tested. No measured case had a halogen, a precursor or a large ligand, or was on Mo or a compound.", "In all 26 whole reactions that were checked against tabulated enthalpies (of metal halides, carbonyls and RuO₄), all four methods put the way from the gaseous precursor to the film too far uphill, by a mean 1.6 to 1.9 eV a molecule (47% to 57% of the mean size). Their spread doesn't show this error, and how it's shared among the steps is unknown.", "That check is of clean faces. Among spectators only two values were checked, water's binding among O on Ru and CO's barrier to burning among O on Rh (with 0.44 of a layer, against the measured 0.5), and the mean absolute error was 0.18 eV (20% of the mean size) in rev-vdW-DF2, 0.33 (37%) in r²SCAN+rVV10, 0.18 (21%) in optB88-vdW and 0.27 (30%) in RPBE. These are too few for a pass.", "A lower arrangement may exist. A fragment that is no step's reactant has seldom had such a start.", "Of 161 random states and tops on covered faces, a search twice as long from another seed found one lower by over 0.1 eV for 29 (18%), by 1.12 eV at most, and only a higher one for 25. It found one for 1 of the 2 that had none.", "In 14 random cases with no spin in the narrower cells, VASP's r²SCAN+rVV10 gave the saddles' heights over their two ends within 0.008 eV of this program's on average (1.0% of their mean size), and 0.04 eV at worst."], "search": "The learned potential PET-MAD relaxed 56 starts, and then 48 changes to the lowest. The starts brought the free molecule down onto the layer or into a hole in it, or took its poses from the clean face, so a lower form may lie behind a barrier. Some were set aside, as it broke up (3 starts); it bonded to a spectator (2 starts). Another learned potential relaxed the lowest again. DFT relaxed 6 of the proposed structures.", "reaction": "MoOCl4(g) → MoOCl4*", "its_energy_eV": {"covered": {"rev-vdW-DF2": -1.12, "r²SCAN+rVV10": -1.39, "optB88-vdW": -1.29, "RPBE": 0.48, "range": "1.87 eV, 175% of their mean size (0.27 eV without RPBE)", "signs": "differ, but only by RPBE's"}, "clean": {"rev-vdW-DF2": -3.48, "r²SCAN+rVV10": -3.67, "optB88-vdW": -3.5, "RPBE": -1.64}}, "rise_from_the_clean_face_eV": {"rev-vdW-DF2": 2.36, "r²SCAN+rVV10": 2.29, "optB88-vdW": 2.21, "RPBE": 2.12, "range": "0.24 eV, 11% of their mean size (0.15 eV without RPBE)", "signs": "agree"}, "in_rev-vdW-DF2": {"bonded": "Cl to 1 Mo; Cl to 1 Si", "bonded_on_the_clean_face": "Mo to 2 Mo and 1 Si; Cl to 1 Mo (×2); Cl to 1 Si; O to 1 Mo and 1 Si", "bonds_to_the_slab_Å": {"Cl2–Mo(s)": [2.5], "Cl4–Si(s)": [2.31]}, "own_bonds_Å": {"Mo1–Cl2": 2.45, "Mo1–Cl3": 2.29, "Mo1–Cl4": 2.44, "Mo1–Cl5": 2.29, "Mo1–O6": 1.66}, "bader_charge_e": -0.61, "bader_charges_e": {"Mo1": 2.05, "Cl2": -0.54, "Cl3": -0.43, "Cl4": -0.59, "Cl5": -0.44, "O6": -0.65}, "work_function_eV": {"the_layer_alone": 5.65, "with_it": 6.12}, "moment_of_the_cell_μB": 0.89, "wavenumbers_cm-1": "26 38 50 82 84 92 121 136 149 179 210 228 241 259 293 378 383 1018", "to_the_nearest_spectators_Å": ["Mo1–Cl(l) 3.33", "Cl2–Cl(l) 3.39", "Cl4–Cl(l) 3.46"], "structure_Å": "Mo1 0.00 0.00 3.73; Cl2 -1.58 -0.10 1.86; Cl3 1.77 0.94 4.84; Cl4 1.66 -0.63 2.06; Cl5 -1.46 1.52 4.64; O6 -0.30 -1.43 4.52; Mo(s) -1.37 -0.25 -0.63; Si(s) 1.02 -1.11 -0.11; Cl(l) 0.41 2.82 2.00; Cl(l) -3.57 -2.84 1.99; Cl(l) 3.87 -3.22 1.51"}, "notes": ["MoOCl4* is bound differently on the clean face (Mo to 2 Mo and 1 Si; Cl to 1 Mo (×2); Cl to 1 Si; O to 1 Mo and 1 Si), so the two faces' values are of unlike states."], "run_times": ["a search for a fragment's layers with the learned potential PET-MAD (92 atoms): 3,029 s on 16 vCPUs (AMD EPYC).", "anneals by molecular dynamics, and relaxations with a learned potential, and not DFT (82 atoms): 42 s on one shared H100.", "relaxations with a learned potential, and not DFT, 2 runs (82 to 88 atoms): 2 s each on one shared H100.", "rev-vdW-DF2 relaxation of a slab in our DFT code, 11 runs (82 to 88 atoms): 64 to 550 s each on 16 vCPUs (AMD EPYC, Intel Xeon).", "rev-vdW-DF2 single point on a slab in our DFT code, with a search for lower electronic states, 7 runs (82 to 88 atoms): 22 to 1,753 s each on 16 vCPUs (AMD EPYC, Intel Xeon).", "a search for a fragment's poses with the learned potential PET-MAD (78 atoms): 909 s on 16 vCPUs (AMD EPYC).", "a search for a fragment's poses among spectators with the learned potential PET-MAD (88 atoms): 923 s on 16 vCPUs (AMD EPYC).", "r²SCAN+rVV10 single point on a slab in our DFT code, with a search for lower electronic states, 4 runs (82 to 88 atoms): 185 to 1,131 s each on 16 vCPUs (AMD EPYC, Intel Xeon).", "optB88-vdW single point on a slab in our DFT code, with a search for lower electronic states, 4 runs (82 to 88 atoms): 49 to 296 s each on 16 vCPUs (AMD EPYC, Intel Xeon).", "RPBE single point on a slab in our DFT code, with a search for lower electronic states, 4 runs (82 to 88 atoms): 44 to 785 s each on 16 vCPUs (AMD EPYC, Intel Xeon).", "rev-vdW-DF2 force constants of an adsorbate by finite differences in our DFT code (88 atoms): 970 s on 16 vCPUs (AMD EPYC).", "rev-vdW-DF2 relaxation with a molecule's height held in our DFT code, with the learned potential PET-MAD choosing the steps (88 atoms): 424 s on 16 vCPUs (Intel Xeon)."]}